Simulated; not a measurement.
{"formula": "RbSb(SO4)2", "space_group": "R32", "property": "Bader charges", "method": {"name": "r²SCAN, with Bader's analysis of the density", "program": "our DFT code", "known_error": "In our tests on over 100 crystals, our DFT code's and VASP's mean charges of an element differed by 0.01 e in the median, and by about 0.3 e at most, in perchlorates, where our DFT code's match a calculation with all the electrons."}, "notes": ["A Bader charge is not an oxidation state: in a salt it's usually smaller, and in an alloy it also counts how the atoms share the space.", "Our own script averages the atoms' charges, and gives any maximum of the density on a bond between two like atoms of a non-metal or metalloid to those atoms.", "The values leave out spin–orbit coupling.", "The remaining notes are on the crystal's structure and ground state.", "The gap in r²SCAN is typically 20 to 30% too narrow, by our tests.", "With spin–orbit coupling a gap in r²SCAN is usually too narrow, so it needn't be nearer the real one than the gap without."], "structure": {"cell": {"a": 4.993, "c": 25.669}, "sites": [["Rb", "3a", 0, 0, 0], ["Sb", "3b", 0, 0, 0.5], ["S", "6c", 0, 0, 0.2438], ["O", "6c", 0, 0, 0.3002], ["O", "18f", 0.0083, 0.7236, 0.2234]], "relaxed_in": "r²SCAN", "starting_structure": "a calculated one, made by putting other elements into a structure from the Materials Project or the Crystallography Open Database and relaxing it with the learned potential PET-OMat"}, "values": {"mean_charges_e": {"Rb": 0.92, "Sb": 2.2, "S": 4.05, "O": -1.4}, "mean_basin_volumes_Å3": {"Rb": 26.5, "Sb": 16.4, "S": 3.6, "O": 16.5}}, "ground_state": {"method": "r²SCAN", "program": "our DFT code", "energy_above_hull_meV_per_atom": 54, "magnetic_order": "none"}, "notes_on_the_results": {"notes": ["The remaining notes are on the crystal's structure and ground state.", "The crystal lies 54 meV per atom above another structure of this formula, one built by analogy with a form of KSbS₂O₈, in space group P2_1/c."]}, "run_times": {"this_property": ["Our DFT code, r²SCAN single point with Bader charges (12 atoms, 242 k-points): 20 s on 4 vCPUs (Intel Xeon)."]}}